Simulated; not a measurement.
{"formula": "Sc2AsSe", "space_group": "R-3m", "property": "electric field gradients and quadrupole couplings", "method": {"name": "r²SCAN", "program": "dft", "known_error": "In our tests on 74 crystals, 83 quadrupole couplings of various elements lay typically 10% from the measured ones, and within 25% four times in five, though small ones can be far off."}, "notes": ["The gradients are for atoms at rest. Vzz is the tensor's principal value of largest size. A coupling is the size of eQVzz/h, for the isotope's tabulated quadrupole moment Q (Stone, IAEA, INDC(NDS)-0833, 2021)."], "caution": "Some of these results are doubtful; see the notes after them.", "values": {"sites": {"Sc": {"Vzz_1e21_V_per_m2": 0.18, "asymmetry": 0.0, "isotope": "45Sc", "quadrupole_coupling_size_MHz": 0.984, "highest_NQR_line_MHz": 0.211}, "As": {"Vzz_1e21_V_per_m2": 0.38, "asymmetry": 0.0, "Vzz_axis": "along c", "isotope": "75As", "quadrupole_coupling_size_MHz": 2.83, "highest_NQR_line_MHz": 1.41}, "Se": {"Vzz_1e21_V_per_m2": -0.04, "asymmetry": 0.0}}}, "structure": {"cell": {"a": 3.862, "c": 19.055}, "sites": [["Sc", "6c", 0, 0, 0.2548], ["As", "3a", 0, 0, 0], ["Se", "3b", 0, 0, 0.5]], "relaxed_in": "r²SCAN", "starting_structure": "a calculated one from the Alexandria database"}, "ground_state": {"method": "r²SCAN", "program": "dft", "energy_above_hull_meV_per_atom": 6, "magnetic_order": "none"}, "notes_on_the_results": {"notes": ["By Löwdin's projections, As's p orbital along the axis of Vzz holds 1.41 electrons, and the two across it 1.39 each on average. These counts move charge from anions to cations, so they compare only between sites with like neighbours, and to about 0.03 electron. In our tests an imbalance of under 0.2 electron followed the gradient poorly.", "At Sc and Se, a coarser mesh of k-points may change the gradient by up to a quarter, or by 0.04 × 10²¹ V/m² where it is small.", "The remaining notes are on the crystal's structure and ground state.", "The crystal lies 6 meV per atom above another structure of this formula, one from Alexandria in space group P6_3/mmc."]}, "run_times": {"this_property": ["r²SCAN single point with electric field gradients (4 atoms, 13,500 k-points): 21 s on 16 vCPUs (AMD EPYC).", "r²SCAN single point with electric field gradients (4 atoms, 5,324 k-points): 27 s on 4 vCPUs (AMD EPYC).", "r²SCAN single point (4 atoms, 2,916 k-points): 24 s on 4 vCPUs (AMD EPYC).", "Together these used 9.0 vCPU-minutes."]}}